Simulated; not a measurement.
{"formula": "RbTlCl2F2", "space_group": "Cmcm", "property": "effective masses", "method": {"name": "r²SCAN+rVV10 without spin–orbit coupling or phonons, as the bare bands' conductivity masses, averaged over each edge's carriers at 300 K", "program": "The DFT code and BoltzTraP2 26.3.1", "known_error": "In our tests against HSE06 with spin–orbit coupling, r²SCAN's mean masses were 8% off for the electrons of 12 semiconductors and 13% off for the holes of nine, which were mostly too light."}, "notes": ["A carrier's mass is the harmonic mean over directions.", "The distance to the next band is the least at one k-point, among the states within 0.1 eV of the edge.", "Coordinates of k are in the reciprocal axes of the conventional cell.", "The remaining notes are on the crystal's structure and ground state.", "The gap of a halide in r²SCAN+rVV10 is typically 25 to 35% too narrow, by our tests."], "values": {"electron_mass_mₑ": 0.62, "electron_masses_by_direction_mₑ": {"along b": 0.45, "along a": 0.68, "along c": 0.91}, "electron_density_of_states_mass_mₑ": 0.64, "effective_density_of_conduction_states_at_300_K_per_cm3": 1.3e+19, "conduction_bottom_at": "Γ", "distance_to_the_next_conduction_band_eV": 0.89, "hole_mass_mₑ": 2.3, "hole_masses_by_direction_mₑ": {"along a": 1.6, "along b": 1.8, "along c": 6.6}, "hole_density_of_states_mass_mₑ": 4.7, "effective_density_of_valence_states_at_300_K_per_cm3": 2.5e+20, "valence_top_at": "zone-boundary point k = (0.5, 0.5, 0)", "distance_to_the_next_valence_band_eV": 0.0}, "structure": {"cell": {"a": 4.508, "b": 15.18, "c": 8.838}, "sites": [["Rb", "4c", 0, 0.3448, 0.25], ["Tl", "4a", 0, 0, 0], ["Cl", "8f", 0, 0.1587, 0.035], ["F", "4b", 0, 0.5, 0], ["F", "4c", 0, 0.9651, 0.25]], "relaxed_in": "r²SCAN+rVV10", "starting_structure": "a calculated one, made by putting other elements into a structure from the Materials Project or the Crystallography Open Database and relaxing it with the learned potential PET-OMat"}, "ground_state": {"method": "r²SCAN+rVV10", "program": "dft", "energy_above_hull_meV_per_atom": 9, "magnetic_order": "none"}, "run_times": {"this_property": ["r²SCAN+rVV10 single point with band energies, 5 runs (12 atoms, 45 k-points): from 9 s (bands at 40 k-points) to 29 s (bands at 320 k-points) on 16 vCPUs (Intel Xeon), summing to 85 s.", "BoltzTraP2, band interpolation and Boltzmann transport (12 atoms, 8 bands, 474 irreducible k-points): 5 s on 4 vCPUs (AMD EPYC).", "Together these used 23 vCPU-minutes."]}}